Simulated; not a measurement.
{"formula": "Y3AlO6", "space_group": "Cmc2_1", "property": "surface energy and band edges", "of": {"face": "(0 1 0)", "termination": "2 O, with O at 0.32 Å beneath it as cut"}, "method": {"name": "r²SCAN on a slab, with HSE06 for the band edges that are marked so", "program": "dft", "known_error": "In our tests on ten faces, ionisation energies were on average 0.4 eV off in HSE06 and 0.8 in r²SCAN, and up to 1.1 and 1.7 too low (MgO), and seven faces' affinities 0.3 and 0.4 eV off on average, and up to 0.9 and 1.2; the surface energy is untested."}, "notes": ["The band edges are the crystal's own, and leave out the face's states in the gap.", "The cut breaks 25.4 Y–O (2.23 to 2.54 Å) bonds per nm², for the two new faces together.", "The slab is bare and stoichiometric. A learned potential (PET-OMat) chose its cut and starting positions, from which r²SCAN relaxed it, with its middle held. A reconstruction may have been missed.", "The remaining notes are on the crystal's structure and ground state.", "The gap in r²SCAN is typically 20 to 30% too narrow, by our tests."], "caution": "Some of these results are doubtful; see the notes after them.", "values": {"surface_energy_J_per_m2": 1.93, "ionisation_energy_eV": 7.2, "electron_affinity_eV": 2.09, "ionisation_energy_hse06_eV": 7.97, "electron_affinity_hse06_eV": 1.89, "gap_at_face_eV": 3.53, "filled_surface_states_above_valence_top_eV": 0.93, "empty_surface_states_below_conduction_bottom_eV": 0.65, "tensile_surface_stress_averaged_over_directions_N_per_m": -1.5, "outer_atoms_move_out_from_slab_middle_A": {"O": -0.13}}, "structure": {"cell": {"a": 8.818, "b": 11.051, "c": 5.355}, "sites": [["Y", "4a", 0, 0.1032, 0], ["Y", "8b", 0.1927, 0.3941, 0.0447], ["Al", "4a", 0, 0.3056, 0.5813], ["O", "4a", 0, 0.2864, 0.2539], ["O", "4a", 0, 0.4548, 0.7065], ["O", "8b", 0.153, 0.238, 0.7453], ["O", "8b", 0.1605, 0.0157, 0.2738]], "relaxed_in": "r²SCAN", "starting_structure": "a calculated one from the Materials Project", "slab": {"atoms": 60, "thickness_A": 16.6, "surface_cell": {"a": 5.35, "b": 8.82, "gamma": 90.0}}}, "ground_state": {"method": "r²SCAN", "program": "dft", "energy_above_hull_meV_per_atom": 15, "magnetic_order": "none"}, "notes_on_the_results": {"notes": ["Those differ slightly, which adds to the error of any difference between the runs, and can by itself fail a check.", "Another cut of this face gives 1.96 J/m².", "The remaining notes are on the crystal's structure and ground state.", "Learned potentials relaxed some other structures of this formula and put them higher, and DFT didn't calculate them, so one may still be lower."]}, "run_times": {"this_property": ["The learned potential PET-OMat, first guess at the structure, which DFT may not use (20 atoms): 10 s on 4 vCPUs (Intel Xeon).", "The learned potential PET-OMat, screening and relaxations of candidate slabs, 4 runs (at most 128 atoms): from 72 s (1 face) to 8.8 min (13 faces) on 16 vCPUs, summing to 16 min.", "r²SCAN relaxation in a fixed cell (40 atoms, 9 k-points, cell with vacuum, 4 steps): 4 s on one H100 GPU.", "r²SCAN relaxation in a fixed cell (60 atoms, 9 k-points, cell with vacuum, 6 steps): 57 s on 4 vCPUs (AMD EPYC 9R45).", "r²SCAN single point, 4 runs: from 21 s (20 atoms, 48 k-points) to 39 s (20 atoms, 54 k-points) on 4 vCPUs, summing to 2.0 min.", "r²SCAN single point, 3 runs: from 20 s (60 atoms, 12 k-points, cell with vacuum) to 2.6 min (120 atoms, 6 k-points, cell with vacuum) on 16 vCPUs, summing to 4.8 min.", "r²SCAN single point (120 atoms, 40 k-points, cell with vacuum): 13 s on one H100 GPU.", "r²SCAN single point with band energies, 3 runs (60 atoms, 12 k-points, bands at 22 k-points, cell with vacuum): 29 to 54 s each on 16 vCPUs, summing to 1.9 min.", "HSE06 single point with band energies (20 atoms, 36 k-points, bands at 5 k-points): 18 s on 16 vCPUs (AMD EPYC).", "r²SCAN single point with band energies (20 atoms, 36 k-points, bands at 1 k-point): 15 s on 4 vCPUs (Intel Xeon Platinum 8259CL).", "HSE06 single point (40 atoms, 6 k-points, cell with vacuum): 2.9 min on 16 vCPUs (AMD EPYC).", "r²SCAN relaxation in a fixed cell, 4 runs (6 k-points, cell with vacuum): from 18 s (60 atoms, 5 steps) to 28 s (40 atoms, 6 steps) on 16 vCPUs, summing to 86 s.", "r²SCAN single point, 6 runs: from 17 s to 86 s (both of those: 40 atoms, 6 k-points, cell with vacuum) on 4 vCPUs, summing to 3.5 min.", "r²SCAN single point, 7 runs: from 16 s (60 atoms, 12 k-points, cell with vacuum) to 5.6 min (120 atoms, 42 k-points, cell with vacuum) on 16 vCPUs, summing to 17 min.", "HSE06 single point, 2 runs (40 atoms, 6 k-points, cell with vacuum): 41 to 53 s each on 16 vCPUs (AMD EPYC).", "Together these used 13 vCPU-hours and 17 s of an H100.", "These runs were for 6 cuts of its faces together."]}}